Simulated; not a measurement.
{"formula": "La3In5O12", "space_group": "Ia-3d", "property": "orbital make-up of the electronic states", "method": {"name": "r²SCAN, with Löwdin's projections of the states", "program": "our DFT code", "known_error": "In our tests on 61 crystals, our DFT code and VASP agreed within 0.05 eV on a centre and 1 point on a share nine times in ten, but another choice of orbitals often changes a share by 10 to 60% of itself, and typically moves a centre by 0.1 eV, or by 0.3 for an early metal's d and 0.7 for a metal's p."}, "notes": ["Our DFT code projects the states on free atoms' orbitals, made orthogonal by Löwdin's method, and our own script averages over energy, so counts and shares are approximate.", "A shell's centre is the mean energy of the middle 80% of its filled states, over all its element's atoms, and its marks are the means around their 10% and 90% points. Its count includes its share of the bonds, so a formally empty shell has one too.", "What a shell has below the lowest energy that is counted, as in the 2s bands of N, O and F, is left out, so its count can be short.", "Energies are from the valence-band top, and states are counted down to −12 eV, or −17 for In 5s. A shell may have gaps between its marks, so its centre is a mean and needn't be a level. Weight in a distant band can pull a mark far out, and the centre too.", "The shares of the highest filled and the lowest empty state are means over any states that are degenerate with them. Those within 0.3 eV can differ, since a flatter band nearby can outweigh that state.", "The d shell of La is wide enough to take in part of the neighbours' states, so its weight in the filled states can be too high.", "The f shell of La is empty in the free atom, so its count is mixed in from other states, and its weight in the filled states depends much on the projection.", "These states are calculated without spin–orbit coupling, which would split In 5p.", "The remaining notes are on the crystal's structure and ground state.", "The gap in r²SCAN is typically 20 to 30% too narrow, by our tests."], "caution": "Some of these results are doubtful; see the notes after them.", "values": {"filled_shells": {"La 5d": {"electrons_per_atom": 1.1, "centre_eV": -2.05, "lower_mark_eV": -4.1, "upper_mark_eV": -0.8}, "La 4f": {"electrons_per_atom": 0.2, "centre_eV": -1.11, "lower_mark_eV": -3.3, "upper_mark_eV": -0.3}, "In 5s": {"electrons_per_atom": 0.6, "centre_eV": -4.21, "lower_mark_eV": -5.4, "upper_mark_eV": -2.7}, "In 5p": {"electrons_per_atom": 0.7, "centre_eV": -2.3, "lower_mark_eV": -3.7, "upper_mark_eV": -1.0}, "O 2p": {"electrons_per_atom": 4.9, "centre_eV": -1.42, "lower_mark_eV": -3.6, "upper_mark_eV": -0.3}}, "shares_within_0.3_eV_of_the_valence_band_top_percent": {"O 2p": 93, "La 4f": 1, "La 5d": 1, "the rest": 5}, "shares_within_0.3_eV_of_the_conduction_band_bottom_percent": {"In 5s": 34, "O 2p": 15, "In 5p": 1, "La 4f": 1, "La 5d": 1, "the rest": 48}, "shares_of_the_highest_filled_state_percent": {"O 2p": 94, "the rest": 5}, "shares_of_the_lowest_empty_state_percent": {"In 5s": 35, "O 2p": 11, "La 5d": 1, "the rest": 53}}, "structure": {"cell": {"a": 13.368}, "sites": [["La", "24c", 0.125, 0, 0.25], ["In", "16a", 0, 0, 0], ["In", "24d", 0.375, 0, 0.25], ["O", "96h", 0.0242, 0.0587, 0.6503]], "relaxed_in": "r²SCAN", "starting_structure": "a calculated one from the Alexandria database"}, "ground_state": {"method": "r²SCAN", "program": "our DFT code", "energy_above_hull_meV_per_atom": 46, "magnetic_order": "none"}, "notes_on_the_results": {"notes": ["The rest of the states lies in shells that aren't named, such as most elements' outer s, or in no orbital, as between the atoms. At the conduction-band bottom it is so large that the named shells are a poor description. Most metals' empty p shells aren't projected on, so their neighbours' counts and shares take in part of that weight."]}, "run_times": {"this_property": ["Our DFT code, r²SCAN single point with density of states (80 atoms, 3×3×3 k-mesh, 6×6×6 k-mesh for the density of states): 2.5 min on 16 vCPUs (AMD EPYC)."]}}